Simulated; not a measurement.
{"formula": "Y3Rh5Ga2", "space_group": "P4/mbm", "property": "orbital make-up of the electronic states", "method": {"name": "r²SCAN, with Löwdin's projections of the states", "program": "our DFT code", "known_error": "In our tests on 61 crystals, our DFT code and VASP agreed within 0.05 eV on a centre and 1 point on a share nine times in ten, but another choice of orbitals often changes a share by 10 to 60% of itself, and typically moves a centre by 0.1 eV, or by 0.3 for an early metal's d and 0.7 for a metal's p."}, "notes": ["Our DFT code projects the states on free atoms' orbitals, made orthogonal by Löwdin's method, and our own script averages over energy, so counts and shares are approximate.", "A shell's centre is the mean energy of the middle 80% of its filled states, over all its element's atoms, and its marks are the means around their 10% and 90% points. Its count includes its share of the bonds, so a formally empty shell has one too.", "Energies are from the Fermi level, and states are counted down to −12 eV, or −17 for Y 4d, Ga 4s and Ga 4p. A shell may have gaps between its marks, so its centre is a mean and needn't be a level. Weight in a distant band can pull a mark far out, and the centre too.", "Densities of states are of both spins, and are converged to about 5%, except beside narrow peaks and in dips. Those at the Fermi level are averaged over about 0.1 eV, so beside a steep edge they take in its tail.", "The rest of the states lies in shells that aren't named, such as most elements' outer s, or in no orbital, as between the atoms. Most metals' empty p shells aren't projected on, so their neighbours' counts and shares take in part of that weight.", "The d shell of Y is wide enough to take in part of the neighbours' states, so its weight in the filled states and at the Fermi level can be too high."], "structure": {"cell": {"a": 9.98, "c": 3.578}, "sites": [["Y", "2a", 0, 0, 0], ["Y", "4g", 0.1732, 0.6732, 0], ["Rh", "2c", 0, 0.5, 0.5], ["Rh", "8j", 0.071, 0.2145, 0.5], ["Ga", "4g", 0.3773, 0.8773, 0]], "relaxed_in": "r²SCAN", "starting_structure": "a calculated one from the Alexandria database"}, "values": {"filled_shells": {"Y 4d": {"electrons_per_atom": 1.9, "centre_eV": -2.32, "lower_mark_eV": -4.9, "upper_mark_eV": -0.5}, "Rh 4d": {"electrons_per_atom": 8.4, "centre_eV": -2.32, "lower_mark_eV": -3.9, "upper_mark_eV": -1.1}, "Ga 4s": {"electrons_per_atom": 1.1, "centre_eV": -7.4, "lower_mark_eV": -8.6, "upper_mark_eV": -3.1}, "Ga 4p": {"electrons_per_atom": 2.1, "centre_eV": -3.43, "lower_mark_eV": -5.1, "upper_mark_eV": -0.8}}, "states_at_the_fermi_level_per_eV_per_atom": 0.46, "mean_states_per_eV_per_atom_in_ranges_from_the_fermi_level": {"−1.5 to 0 eV": 0.86, "−0.3 to 0 eV": 0.49, "0 to 0.3 eV": 0.39, "0 to 1.5 eV": 0.45}, "shares_at_the_fermi_level_percent": {"Rh 4d": 37, "Y 4d": 28, "Ga 4p": 14, "Ga 4s": 3, "the rest": 18}, "states_at_the_fermi_level_per_eV_per_atom_of_its_element": {"Y 4d": 0.43, "Rh 4d": 0.34, "Ga 4s": 0.066, "Ga 4p": 0.32}}, "ground_state": {"method": "r²SCAN", "program": "our DFT code", "energy_above_hull_meV_per_atom": 31, "magnetic_order": "none"}, "notes_on_the_results": {"notes": ["Within 1.5 eV of the Fermi level the density of states, per eV and atom and averaged over about 0.1 eV, is highest (1.79) at the lower end of that range. Within 1.5 eV of the Fermi level it is lowest (0.30) at +0.50 eV."]}, "run_times": {"this_property": ["Our DFT code, r²SCAN single point with density of states (20 atoms, 160 k-points, 882-point k-mesh for the density of states): 85 s on 16 vCPUs (Intel Xeon)."]}}